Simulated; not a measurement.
{"series": "Ni(tmeda)Cl* + AlH3Cl* → NiH(tmeda)Cl* + AlH2Cl* (tmeda is tetramethylethylenediamine, C6H16N2), on the clean faces of conductors", "what_changes": "the face", "about": "These values are gathered from the members' own records, and the series may have further members that aren't given here. A pair of members is compared in the methods that have both. The methods disagree on it if two put it in opposite orders, each by more than any stated margin, and it's otherwise too close to tell if one is within that margin. Signs are counted likewise. A percentage is null where the mean size is within the margin. Agreement between methods doesn't show that they're right.", "quantities": [{"quantity": "the reaction's energy, in eV", "methods_and_checks": ["Plane-wave PAW DFT. rev-vdW-DF2 made the structures and vibrations, from starts that learned potentials proposed, and r²SCAN+rVV10, optB88-vdW and RPBE are single points on those structures. optB88-vdW is close kin to rev-vdW-DF2, so their agreement shows little, and RPBE has no dispersion, so it binds large fragments too weakly. A star marks what is adsorbed. Each fragment is alone in its cell on a clean face, where a film that grows is crowded and rough. Energies are electronic, with no zero-point energy unless they say so. Against 9 binding energies of H, O and small molecules on Ru, Rh and Ir, derived from measurements, the mean absolute error was 0.33 eV (29% of the mean size) in rev-vdW-DF2, 0.49 (43%) in r²SCAN+rVV10, 0.33 (29%) in optB88-vdW and 0.29 (25%) in RPBE. In rev-vdW-DF2, all of them were too strong. RPBE's error is mostly that of NH₃ and two alkanes, which it binds too weakly or not at all. In rev-vdW-DF2, 7 differences between them of over 0.2 eV (0.61 on average) were 25% off, and 100% had the right sign. So rev-vdW-DF2 missed our pass mark (0.2 eV and 25%, with differences under 50% off and 85% right in sign). Trends between faces are barely tested. No measured case had a halogen, a precursor or a large ligand, or was on Mo or a compound. In all 26 whole reactions that were checked against tabulated enthalpies (of metal halides, carbonyls and RuO₄), all four methods put the way from the gaseous precursor to the film too far uphill, by a mean 1.6 to 1.9 eV a molecule (47% to 57% of the mean size). Their spread doesn't show this error, and how it's shared among the steps is unknown."], "members": [{"member": "NiAl(100)", "rev-vdW-DF2": -0.1, "r²SCAN+rVV10": -0.16, "optB88-vdW": -0.07, "RPBE": -0.08}, {"member": "NiAl(110)", "rev-vdW-DF2": -0.24, "r²SCAN+rVV10": -0.24, "optB88-vdW": -0.25, "RPBE": -0.35}, {"member": "Ni₂Al₃(10-11)", "rev-vdW-DF2": -0.06, "r²SCAN+rVV10": 0.07, "optB88-vdW": -0.11, "RPBE": 0.09}]}, {"quantity": "the barrier, as the rise from the reactants to the highest of them, the top and the products, in eV"}]}